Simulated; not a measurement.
{"formula": "LaCuTeS", "space_group": "P2_1/c", "property": "relaxed structure and formation energy", "method": {"name": "r²SCAN", "program": "dft", "known_error": "On compounds other than oxides and halides in our tests, it missed measured formation enthalpies by 0.06 eV per atom and volumes by 1.6% on average. Its competing phases and elements may have used any of our builds. Put on one zero, their energies agreed within 0.13 meV per atom in nine of ten, but about one magnetic run in fifty ended in another state."}, "notes": ["A learned potential took the relaxation's first steps, and DFT finished it. No distortion of lower symmetry was looked for, except any that an order of spins or orbitals brings, so the crystal may be unstable against one.", "The values with spin–orbit coupling rest on a further run, with no atom moved. All the others leave it out.", "The hull is built from a list of measured and predicted phases of these elements, in the same method. Most of those were relaxed by a learned potential and then loosely by DFT, which in a few left the potential's cell as it was.", "In our tests the cohesive energies of 22 transition metals missed by 0.4 eV per atom on average, and a compound carries its elements' errors in proportion.", "The formation energy is relative to double hcp La, fcc Cu, trigonal Te and orthorhombic S₈.", "Our list of phases has no other structure of this formula, so none was compared.", "r²SCAN puts Cu's and Ag's filled d levels too high, so such a compound's gap is typically 0.6 to 1.1 eV too narrow, and can close.", "With spin–orbit coupling a gap in r²SCAN is usually too narrow, so it needn't be nearer the real one than the gap without."], "caution": "Some of these results are doubtful; see the notes after them.", "structure": {"cell": {"a": 6.514, "b": 7.792, "c": 7.512, "beta": 94.69}, "sites": [["La", "4e", 0.1428, 0.0292, 0.2765], ["Cu", "4e", 0.4289, 0.6541, 0.4564], ["Te", "4e", 0.3805, 0.1088, 0.7228], ["S", "4e", 0.0948, 0.7277, 0.4999]], "relaxed_in": "r²SCAN", "before_relaxation": {"source": "a measured one from the Crystallography Open Database", "space_group": "P2_1/c", "cell": {"a": 6.495, "b": 7.769, "c": 7.466, "beta": 95.04}, "sites": [["La", "4e", 0.1462, 0.0311, 0.2783], ["Cu", "4e", 0.4331, 0.664, 0.4571], ["Te", "4e", 0.375, 0.1022, 0.722], ["S", "4e", 0.0919, 0.7287, 0.5015]]}}, "values": {"formation_energy_eV_per_atom": -1.504, "energy_above_hull_meV_per_atom": 0, "cohesive_energy_eV_per_atom": 4.77, "band_gap_eV": 0.68, "gap_is_direct": true, "least_direct_gap_eV": 0.68, "density_g_per_cm3": 6.33, "volume_Å3_per_atom": 23.75, "magnetic_order": "none", "formation_energy_with_spin_orbit_eV_per_atom": -1.499, "band_gap_with_spin_orbit_eV": 0.54, "least_direct_gap_with_spin_orbit_eV": 0.54, "dimensions_of_bonding": 3, "is_polar": false, "nearest_neighbours_Å": {"Cu–S": 2.3, "Cu–Te": 2.64, "La–S": 2.88}, "neighbours": {"La": "4 S at 2.88 to 3.04 Å, 4 Te at 3.26 to 3.63 Å, 3 Cu (1 at 3.47, 1 at 3.55 and 1 at 3.67 Å) and 1 La at 4.00 Å", "Cu": "1 S at 2.30 Å, 1 Cu at 2.64 Å, 3 Te (1 at 2.64, 1 at 2.65 and 1 at 2.70 Å) and 2 La at 3.47 and 3.55 Å [CuSTe₃ tetrahedron, angles 103 to 121°]", "Te": "3 Cu (1 at 2.64, 1 at 2.65 and 1 at 2.70 Å) and 4 La at 3.26 to 3.63 Å", "S": "1 Cu at 2.30 Å and 4 La at 2.88 to 3.04 Å"}, "lowest_mixture_of_other_formulas": [{"formula": "La2TeS2", "space_group": "P-3m1", "share_of_atoms": 0.625, "formation_energy_eV_per_atom": -2.346, "structure_is_by_analogy": true}, {"formula": "Cu7Te4", "space_group": "P-3m1", "share_of_atoms": 0.344, "formation_energy_eV_per_atom": -0.081, "structure_is_from": "OQMD"}, {"formula": "Cu", "share_of_atoms": 0.031}], "energy_above_that_mixture_meV_per_atom": -10}, "measured": ["Measured at 153 K: a = 6.495 Å, b = 7.769 Å, c = 7.466 Å and β = 95.04° (Huang and Ibers, Inorganic Chemistry, 1999; COD 4322569). The relaxed volume is 1.3% larger. In the measured cell, the relaxed fractional coordinates put every atom within 0.09 Å of its measured place. One Cu atom's nearest Cu in the measured crystal lies at 2.75 Å, and in the relaxed one those two lie 2.64 Å apart. Either the calculation or the measurement may be at fault, since published coordinates are often much less sure than the cell.", "Measured: volume 23.46 Å³/atom (153 K, diffraction)."], "notes_on_the_results": {"notes": ["With a gap as narrow as this crystal's, r²SCAN can put the wrong valley lowest, as it does in Ge.", "Through its 4 Te and 4 S, La shares faces with 3 La, edges with 4 La and 5 Cu, and corners with 6 La and 6 Cu. Through its 3 Te and 1 S, Cu shares edges with 5 La and 1 Cu, and corners with 6 La and 4 Cu (Cu–Te–Cu 100 to 145°).", "The relaxed crystal is itself among the listed phases, one from the Materials Project, and the Materials Project or the COD lists a sample in its space group.", "No moments survive from a start with parallel spins.", "The band gap is direct, at Γ."]}, "run_times": {"relaxation_and_ground_state": ["r²SCAN single point, 2 runs (16 atoms): 18 s (36 k-points) and 22 s (24 k-points, spin-polarised) on 4 vCPUs (AMD EPYC).", "r²SCAN single point, 2 runs (16 atoms): 11 s (112 k-points) and 15 s (128 k-points) on 16 vCPUs.", "r²SCAN relaxation (16 atoms, 54 k-points, 6 steps): 36 s on 16 vCPUs (AMD EPYC).", "r²SCAN single point with band energies (16 atoms, 60 k-points, bands at 123 k-points): 26 s on 16 vCPUs (AMD EPYC).", "r²SCAN single point with band energies (16 atoms, 60 k-points, bands at 5 k-points): 20 s on 4 vCPUs (AMD EPYC).", "r²SCAN+SOC single point with band energies, 2 runs (16 atoms, 36 k-points): 25 s (bands at 12 k-points) and 35 s (with a search for the band edges over many further k-points) on 16 vCPUs (AMD EPYC).", "Together these used 43 vCPU-minutes."]}}